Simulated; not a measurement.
{"formula": "LaMg3Sb3", "space_group": "R-3", "property": "orbital make-up of the electronic states", "method": {"name": "r²SCAN+rVV10, with Löwdin's projections of the states", "program": "our DFT code", "known_error": "In our tests on 61 crystals, our DFT code and VASP agreed within 0.05 eV on a centre and 1 point on a share nine times in ten, but another choice of orbitals often changes a share by 10 to 60% of itself, and typically moves a centre by 0.1 eV, or by 0.3 for an early metal's d and 0.7 for a metal's p."}, "notes": ["Our DFT code projects the states on free atoms' orbitals, made orthogonal by Löwdin's method, and our own script averages over energy, so counts and shares are approximate.", "A shell's centre is the mean energy of the middle 80% of its filled states, over all its element's atoms, and its marks are the means around their 10% and 90% points. Its count includes its share of the bonds, so a formally empty shell has one too.", "Energies are from the valence-band top, and states are counted down to −12 eV, or −17 for La 5d, Sb 5s and Sb 5p. A shell may have gaps between its marks, so its centre is a mean and needn't be a level. Weight in a distant band can pull a mark far out, and the centre too.", "The shares of the highest filled and the lowest empty state are means over any states that are degenerate with them. Those within 0.3 eV can differ, since a flatter band nearby can outweigh that state.", "The rest of the states lies in shells that aren't named, such as most elements' outer s, or in no orbital, as between the atoms. Most metals' empty p shells aren't projected on, so their neighbours' counts and shares take in part of that weight.", "The d shell of La is wide enough to take in part of the neighbours' states, so its weight in the filled states can be too high.", "The f shell of La is empty in the free atom, so its count is mixed in from other states, and its weight in the filled states depends much on the projection.", "r²SCAN puts the empty f levels of La too low, so their share of the lowest empty states can be too high.", "These states are calculated without spin–orbit coupling, which would split Sb 5p.", "The remaining notes are on the crystal's structure and ground state.", "Without spin–orbit coupling, a narrow gap in r²SCAN+rVV10 of a compound of Sb, Te, Hg or Tl can be too wide as well as too narrow.", "With spin–orbit coupling a gap in r²SCAN+rVV10 is usually too narrow, so it needn't be nearer the real one than the gap without."], "values": {"filled_shells": {"La 5d": {"electrons_per_atom": 2.0, "centre_eV": null, "lower_mark_eV": null, "upper_mark_eV": -1.0}, "La 4f": {"electrons_per_atom": 0.2, "centre_eV": -1.13, "lower_mark_eV": -3.4, "upper_mark_eV": -0.4}, "Sb 5s": {"electrons_per_atom": 1.7, "centre_eV": -8.84, "lower_mark_eV": -9.3, "upper_mark_eV": -7.2}, "Sb 5p": {"electrons_per_atom": 4.5, "centre_eV": -1.91, "lower_mark_eV": -3.5, "upper_mark_eV": -0.7}}, "shares_within_0.3_eV_of_the_valence_band_top_percent": {"Sb 5p": 85, "La 4f": 8, "La 5d": 3, "the rest": 3}, "shares_within_0.3_eV_of_the_conduction_band_bottom_percent": {"La 5d": 61, "Sb 5p": 10, "La 4f": 4, "Sb 5s": 1, "the rest": 24}, "shares_of_the_highest_filled_state_percent": {"Sb 5p": 86, "La 4f": 11, "the rest": 2}, "shares_of_the_lowest_empty_state_percent": {"La 5d": 54, "Sb 5p": 13, "La 4f": 2, "Sb 5s": 1, "the rest": 30}}, "structure": {"cell": {"a": 8.122, "c": 22.649}, "sites": [["La", "6c", 0, 0, 0.1662], ["Mg", "18f", 0.0041, 0.3263, 0.6221], ["Sb", "18f", 0.0027, 0.3416, 0.4174]], "relaxed_in": "r²SCAN+rVV10", "starting_structure": "a calculated one from the Alexandria database"}, "ground_state": {"method": "r²SCAN+rVV10", "program": "our DFT code", "energy_above_hull_meV_per_atom": 0, "magnetic_order": "none"}, "notes_on_the_results": {"notes": ["Part of La 5d lies far down, among the s bands, which pull its lower mark down to −7.6 eV, and can pull its centre too, which comes out at −2.53 eV, so neither is given as a value."]}, "run_times": {"this_property": ["Our DFT code, r²SCAN+rVV10 single point with density of states (14 atoms, 4×4×4 k-mesh, 9×9×9 k-mesh for the density of states): 42 s on 16 vCPUs (AMD EPYC)."]}}